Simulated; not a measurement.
{"material": "YPt₃ on Ge(001)", "family": "metallic compounds on silicon and germanium", "design": {"semiconductor": "Ge", "face": "(001)", "contact": "YPt3"}, "name": "YPt₃ on Ge(001)", "semiconductor": "Ge", "semiconductor_face": "(001)", "contact": "YPt3", "contact_structure": "relaxed from COD 1537937", "contact_space_group": "Pm-3m", "spin": "none, so any magnetic order is left out", "terminating_element": null, "segregated_element": null, "method": "Periodic cells of alternating semiconductor and contact, each with two interfaces and its own orientation of the contact, which takes the strain. The learned potential PET-MAD chose each cell's endings and arrangement. Our DFT code then relaxed all but the semiconductor's middle in r²SCAN (PAW, 480 eV). A barrier joins r²SCAN's Fermi level to the bulk's HSE06 band edges through the electrostatic potential in that middle, with spin–orbit coupling in the valence edge. It and the interface energy are means of the cell's two interfaces. The interface energy is against the bulk semiconductor and the strained contact, whose strain energy is the learned potential's, at the chemical potentials given, which are in the middle of any range that is left free, and against the pure element for any added atoms. That with no reservoir has each cell at the potentials that favour it least, of those that the two crystals allow. A relaxation has settled once its forces are under 0.12 eV/Å and the next step promises under 0.03 eV, or once they are under 0.35 eV/Å and two steps have gained under 0.03 eV.", "check_against_measurements": {"summary": "This method failed its comparison with measurements on such contacts. Against published barriers of 12 compound contacts on Si and Ge, half of them sputtered nitrides and most with one reading, it was 0.30 eV off (root mean square). The difference between two contacts was 0.36 eV off, which is worse than the 0.26 eV of predicting none, and had the right sign in only 7 of 18 pairs that differ by 0.2 eV or more. Three of the nitrides, including the worst miss, had an amorphous layer at the interface, which the calculation lacks, but it fails without them too. SiGe and interface energies are unchecked. So these values are this method's, and aren't known to be a real contact's.", "properties": {}}, "known_limit": "In the comparison with measurements, six of the seven contacts on Ge whose electron barriers were calculated under 0.35 eV measure 0.49 to 0.60 eV. So a low calculated electron barrier on Ge, or a high one for holes, is probably not a real contact's.", "notes": ["every interface is clean and at 0 K; the search lets the outer 3 to 4 Å of each crystal mix, which for a reactive metal can take up most or all of the contact, as that may be only 11 Å thick", "the search is short and can miss the lowest arrangement, and the barriers have no image lowering or band bending", "the k-mesh is shifted to leave out the zone's centre, so states at a band's very edge aren't sampled; a negative barrier means that the Fermi level lies in the band, and its size is rough", "VASP supplied the band edges' small steps from the k-mesh to the true extrema, and the spin–orbit shift"], "caution": "Some of these results are doubtful; see the notes after them.", "electron_barrier_eV": 0.68, "hole_barrier_eV": -0.03, "hse06_band_gap_eV": 0.65, "interface_energy_J_per_m2": -0.09, "interface_energy_with_no_reservoir_J_per_m2": 0.62, "values_are": "means over the cells", "cells_without_a_result": 0, "barrier_standard_error_eV": 0.14, "barrier_standard_error_is": "from the 0.14 eV by which such a contact's cells usually scatter", "chemical_potentials_against_the_elements_eV": {"Ge": 0.0, "Y": -2.14, "Pt": -0.71}, "cells": [{"contact_face": "(100)", "contact_strains_percent": [-2.0, -2.0], "area_angstrom2": 64.4, "formula": "Ge60Pt40Y16", "electron_barrier_eV": 0.68, "hole_barrier_eV": -0.03, "interface_energy_J_per_m2": -0.09, "k_mesh": [4, 4, 1], "largest_force_eV_per_angstrom": 0.062, "relaxation_settled": true, "thickest_mixed_layer_angstrom": 0.0, "contact_atoms": 56, "contact_atoms_over_3.6_angstrom_from_the_semiconductors": 44, "structure_from_the_learned_potential": {"lattice_angstrom": [[8.027, 0.0, 0.0], [0.0, 8.027, 0.0], [-2.023, 1.985, 36.93]], "species": ["Pt", "Pt", "Pt", "Pt", "Pt", "Pt", "Pt", "Pt", "Pt", "Pt", "Pt", "Pt", "Y", "Y", "Y", "Y", "Ge", "Ge", "Ge", "Ge", "Ge", "Ge", "Ge", "Ge", "Ge", "Ge", "Ge", "Ge", "Ge", "Ge", "Ge", "Ge", "Ge", "Ge", "Ge", "Ge", "Ge", "Ge", "Ge", "Ge", "Ge", "Ge", "Ge", "Ge", "Ge", "Ge", "Ge", "Ge", "Ge", "Ge", "Ge", "Ge", "Ge", "Ge", "Ge", "Ge", "Ge", "Ge", "Ge", "Ge", "Ge", "Ge", "Ge", "Ge", "Ge", "Ge", "Ge", "Ge", "Ge", "Ge", "Ge", "Ge", "Ge", "Ge", "Ge", "Ge", "Y", "Y", "Y", "Y", "Pt", "Pt", "Pt", "Pt", "Pt", "Pt", "Pt", "Pt", "Pt", "Pt", "Pt", "Pt", "Pt", "Pt", "Pt", "Pt", "Y", "Y", "Y", "Y", "Pt", "Pt", "Pt", "Pt", "Pt", "Pt", "Pt", "Pt", "Pt", "Pt", "Pt", "Pt", "Y", "Y", "Y", "Y"], "cartesian_positions_angstrom": [[8.035, 6.027, -14.273], [8.035, 2.013, -14.273], [2.029, 4.019, -14.249], [2.029, 8.032, -14.25], [6.012, 4.018, -14.249], [6.012, 8.032, -14.25], [4.021, 2.011, -14.233], [4.021, 6.025, -14.233], [2.042, 2.01, -12.303], [2.042, 6.024, -12.303], [5.997, 2.009, -12.303], [5.997, 6.022, -12.303], [8.033, 8.03, -12.058], [8.033, 4.016, -12.057], [4.02, 8.029, -11.918], [4.02, 4.016, -11.918], [1.442, 2.013, -9.97], [1.442, 6.026, -9.97], [6.598, 2.014, -9.97], [6.598, 6.027, -9.97], [1.917, 4.02, -8.563], [1.917, 8.034, -8.563], [6.128, 8.034, -8.563], [6.128, 4.021, -8.563], [4.02, 4.016, -7.221], [4.02, 8.029, -7.221], [8.035, 0.005, -7.018], [8.035, 4.018, -7.018], [4.015, 6.021, -5.741], [4.015, 2.008, -5.741], [0.001, 6.024, -5.634], [0.001, 2.011, -5.634], [6.02, 2.007, -4.257], [6.02, 6.02, -4.257], [2.007, 2.007, -4.257], [2.007, 6.02, -4.257], [6.02, 4.013, -2.838], [6.02, 8.027, -2.838], [2.007, 4.013, -2.838], [2.007, 8.027, -2.838], [0.0, 0.0, -1.419], [0.0, 4.013, -1.419], [4.013, 0.0, -1.419], [4.013, 4.013, -1.419], [0.0, 2.007, 0.0], [0.0, 6.02, 0.0], [4.013, 2.007, 0.0], [4.013, 6.02, 0.0], [2.007, 6.02, 1.419], [2.007, 2.007, 1.419], [6.02, 6.02, 1.419], [6.02, 2.007, 1.419], [2.007, 8.027, 2.838], [2.007, 4.013, 2.838], [6.02, 8.027, 2.838], [6.02, 4.013, 2.838], [4.013, 4.013, 4.257], [4.013, 0.0, 4.257], [8.027, 4.013, 4.257], [8.027, 0.0, 4.257], [4.009, 6.02, 5.631], [4.01, 2.006, 5.742], [8.022, 6.02, 5.631], [8.024, 2.006, 5.742], [2.001, 6.018, 7.012], [6.014, 6.019, 7.012], [2.003, 2.004, 7.222], [6.016, 2.004, 7.222], [2.001, 4.112, 8.558], [6.012, 7.923, 8.56], [6.014, 4.112, 8.558], [1.999, 7.922, 8.559], [-0.006, 4.579, 9.965], [4.004, 7.448, 9.965], [8.018, 7.448, 9.965], [4.007, 4.579, 9.965], [6.009, 1.99, 11.906], [1.996, 1.99, 11.908], [6.008, 6.005, 12.048], [1.995, 6.005, 12.048], [8.015, 3.971, 12.296], [4.002, 3.971, 12.296], [8.015, 0.015, 12.299], [4.002, 0.015, 12.299], [8.017, 1.992, 14.223], [4.003, 1.992, 14.223], [1.997, 3.983, 14.24], [6.011, 3.983, 14.24], [1.997, 0.0, 14.241], [6.01, 0.0, 14.241], [4.003, 6.006, 14.264], [8.016, 6.006, 14.264], [4.002, 8.017, 16.378], [4.002, 3.996, 16.378], [8.016, 8.017, 16.378], [8.017, 3.996, 16.378], [1.996, 6.004, 16.36], [1.996, 1.992, 16.361], [6.009, 6.004, 16.359], [6.009, 1.992, 16.359], [1.997, 8.011, 18.463], [1.997, 3.999, 18.463], [6.01, 8.011, 18.459], [6.01, 3.999, 18.459], [4.004, 6.005, 18.462], [4.004, 1.991, 18.458], [8.016, 6.005, 18.462], [8.016, 1.991, 18.458], [4.0, 8.013, 20.543], [4.0, 3.999, 20.543], [8.021, 8.013, 20.543], [8.021, 3.999, 20.543], [1.997, 6.004, 20.562], [1.997, 1.991, 20.561], [6.01, 6.004, 20.563], [6.01, 1.991, 20.561]]}, "structure_relaxed_in_r2scan": {"lattice_angstrom": [[8.027, 0.0, 0.0], [0.0, 8.027, 0.0], [-2.023, 1.99, 36.929]], "species": ["Pt", "Pt", "Pt", "Pt", "Pt", "Pt", "Pt", "Pt", "Pt", "Pt", "Pt", "Pt", "Y", "Y", "Y", "Y", "Ge", "Ge", "Ge", "Ge", "Ge", "Ge", "Ge", "Ge", "Ge", "Ge", "Ge", "Ge", "Ge", "Ge", "Ge", "Ge", "Ge", "Ge", "Ge", "Ge", "Ge", "Ge", "Ge", "Ge", "Ge", "Ge", "Ge", "Ge", "Ge", "Ge", "Ge", "Ge", "Ge", "Ge", "Ge", "Ge", "Ge", "Ge", "Ge", "Ge", "Ge", "Ge", "Ge", "Ge", "Ge", "Ge", "Ge", "Ge", "Ge", "Ge", "Ge", "Ge", "Ge", "Ge", "Ge", "Ge", "Ge", "Ge", "Ge", "Ge", "Y", "Y", "Y", "Y", "Pt", "Pt", "Pt", "Pt", "Pt", "Pt", "Pt", "Pt", "Pt", "Pt", "Pt", "Pt", "Pt", "Pt", "Pt", "Pt", "Y", "Y", "Y", "Y", "Pt", "Pt", "Pt", "Pt", "Pt", "Pt", "Pt", "Pt", "Pt", "Pt", "Pt", "Pt", "Y", "Y", "Y", "Y"], "cartesian_positions_angstrom": [[8.033, 6.023, -14.284], [8.033, 2.011, -14.284], [2.036, 4.017, -14.261], [2.036, 8.03, -14.261], [6.004, 4.017, -14.262], [6.004, 8.03, -14.262], [4.02, 2.011, -14.221], [4.02, 6.023, -14.221], [2.038, 2.01, -12.291], [2.038, 6.024, -12.291], [6.002, 2.01, -12.292], [6.002, 6.023, -12.292], [8.033, 8.03, -12.147], [8.033, 4.017, -12.145], [4.02, 8.03, -11.983], [4.02, 4.017, -11.982], [1.405, 2.009, -9.962], [1.405, 6.023, -9.962], [6.631, 2.009, -9.963], [6.631, 6.023, -9.963], [1.905, 4.016, -8.559], [1.906, 8.029, -8.558], [6.128, 8.029, -8.559], [6.128, 4.016, -8.56], [4.017, 4.015, -7.208], [4.017, 8.028, -7.207], [8.029, 0.001, -7.017], [8.029, 4.015, -7.017], [4.014, 6.021, -5.737], [4.014, 2.008, -5.738], [0.0, 6.022, -5.634], [0.0, 2.008, -5.634], [6.02, 2.007, -4.257], [6.02, 6.02, -4.257], [2.007, 2.007, -4.257], [2.007, 6.02, -4.257], [6.02, 4.013, -2.838], [6.02, 8.027, -2.838], [2.007, 4.013, -2.838], [2.007, 8.027, -2.838], [0.0, 0.0, -1.419], [0.0, 4.013, -1.419], [4.013, 0.0, -1.419], [4.013, 4.013, -1.419], [0.0, 2.007, 0.0], [0.0, 6.02, 0.0], [4.013, 2.007, 0.0], [4.013, 6.02, 0.0], [2.007, 6.02, 1.419], [2.007, 2.007, 1.419], [6.02, 6.02, 1.419], [6.02, 2.007, 1.419], [2.007, 8.027, 2.838], [2.007, 4.013, 2.838], [6.02, 8.027, 2.838], [6.02, 4.013, 2.838], [4.013, 4.013, 4.257], [4.013, 0.0, 4.257], [8.027, 4.013, 4.257], [8.027, 0.0, 4.257], [4.01, 6.02, 5.633], [4.011, 2.006, 5.737], [8.023, 6.02, 5.633], [8.024, 2.006, 5.736], [2.003, 6.019, 7.015], [6.016, 6.019, 7.015], [2.004, 2.004, 7.206], [6.018, 2.004, 7.207], [2.002, 4.115, 8.555], [6.015, 7.919, 8.558], [6.016, 4.116, 8.555], [2.002, 7.919, 8.558], [-0.005, 4.613, 9.959], [4.007, 7.414, 9.96], [8.021, 7.414, 9.96], [4.008, 4.613, 9.959], [6.011, 1.995, 11.976], [1.998, 1.995, 11.977], [6.011, 6.009, 12.141], [1.998, 6.009, 12.143], [8.017, 3.978, 12.286], [4.004, 3.978, 12.286], [8.018, 0.013, 12.289], [4.004, 0.013, 12.289], [8.017, 1.996, 14.216], [4.005, 1.996, 14.216], [1.998, 3.978, 14.256], [6.011, 3.979, 14.256], [1.997, 0.011, 14.257], [6.011, 0.011, 14.257], [4.005, 6.008, 14.279], [8.017, 6.008, 14.279], [4.003, 8.02, 16.366], [4.003, 3.995, 16.366], [8.018, 8.02, 16.366], [8.018, 3.995, 16.366], [1.997, 6.007, 16.368], [1.997, 1.994, 16.361], [6.01, 6.007, 16.37], [6.01, 1.994, 16.363], [1.997, 8.016, 18.458], [1.997, 3.998, 18.458], [6.01, 8.016, 18.46], [6.01, 3.998, 18.461], [4.001, 6.007, 18.463], [4.001, 1.994, 18.466], [8.019, 6.007, 18.464], [8.02, 1.994, 18.466], [3.998, 8.014, 20.558], [3.998, 3.999, 20.558], [8.023, 8.014, 20.558], [8.023, 3.999, 20.558], [1.997, 6.007, 20.56], [1.997, 1.993, 20.563], [6.01, 6.007, 20.554], [6.01, 1.993, 20.557]]}}], "notes_on_the_results": {"notes": ["at hole barriers under 0.02 eV the Fermi level is inside r²SCAN's own valence band, whose holes may hold the barrier up", "a negative interface energy may mean that the two crystals gain by reacting, or may come from where a free chemical potential was put in its range. The barrier is that of the arrangements found, and another search could give a different one", "the search could add or remove atoms at the chemical potentials given, as if from a reservoir, and the interface energy includes what that gained; had the two crystals been their only source, with pure elements left over, the same cells would give 0.62 J/m², or less if those elements reacted in turn"]}, "run_times": ["structure search with the learned potential PET-MAD, 2 runs (116 to 145 atoms): 469 to 596 s each on 16 vCPUs (Intel Xeon).", "r²SCAN relaxation in our DFT code (116 atoms): 112 s on 16 vCPUs (AMD EPYC).", "r²SCAN single point in our DFT code (116 atoms): 462 s on 16 vCPUs (AMD EPYC)."]}